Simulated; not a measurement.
{"formula": "SrY4Se5", "space_group": "C2/m", "property": "orbital make-up of the electronic states", "method": {"name": "r²SCAN+rVV10, with Löwdin's projections of the states", "program": "our DFT code", "known_error": "In our tests on 61 crystals, our DFT code and VASP agreed within 0.05 eV on a centre and 1 point on a share nine times in ten, but another choice of orbitals often changes a share by 10 to 60% of itself, and typically moves a centre by 0.1 eV, or by 0.3 for an early metal's d and 0.7 for a metal's p."}, "notes": ["Our DFT code projects the states on free atoms' orbitals, made orthogonal by Löwdin's method, and our own script averages over energy, so counts and shares are approximate.", "A shell's centre is the mean energy of the middle 80% of its filled states, over all its element's atoms, and its marks are the means around their 10% and 90% points. Its count includes its share of the bonds, so a formally empty shell has one too.", "Energies are from the Fermi level, and states are counted down to −17 eV. A shell may have gaps between its marks, so its centre is a mean and needn't be a level. Weight in a distant band can pull a mark far out, and the centre too.", "Densities of states are of both spins, and are converged to about 5%, except beside narrow peaks and in dips. Those at the Fermi level are averaged over about 0.1 eV, so beside a steep edge they take in its tail.", "The rest of the states lies in shells that aren't named, such as most elements' outer s, or in no orbital, as between the atoms. Most metals' empty p shells aren't projected on, so their neighbours' counts and shares take in part of that weight.", "The empty d shell of Sr is projected on for the shares, and not for the counts.", "The d shells of Sr and Y are wide enough to take in part of the neighbours' states, so their weight in the filled states and at the Fermi level can be too high.", "These states are calculated without spin–orbit coupling, which would split Se 4p."], "values": {"filled_shells": {"Y 4d": {"electrons_per_atom": 2.2, "centre_eV": null, "lower_mark_eV": null, "upper_mark_eV": -0.3}, "Se 4p": {"electrons_per_atom": 4.7, "centre_eV": -5.04, "lower_mark_eV": -6.2, "upper_mark_eV": -4.1}}, "states_at_the_fermi_level_per_eV_per_atom": 0.4, "mean_states_per_eV_per_atom_in_ranges_from_the_fermi_level": {"−1.5 to 0 eV": 0.25, "−0.3 to 0 eV": 0.36, "0 to 0.3 eV": 0.44, "0 to 1.5 eV": 0.63}, "shares_at_the_fermi_level_percent": {"Y 4d": 79, "Se 4p": 7, "Sr 4d": 6, "the rest": 8}, "states_at_the_fermi_level_per_eV_per_atom_of_its_element": {"Sr 4d": 0.24, "Y 4d": 0.79, "Se 4p": 0.059}}, "structure": {"cell": {"a": 13.674, "b": 4.112, "c": 10.082, "beta": 119.39}, "sites": [["Sr", "2a", 0, 0, 0], ["Y", "4i", 0.1963, 0, 0.784], ["Y", "4i", 0.4053, 0, 0.5968], ["Se", "2c", 0, 0, 0.5], ["Se", "4i", 0.2005, 0, 0.3096], ["Se", "4i", 0.3898, 0, 0.1013]], "relaxed_in": "r²SCAN+rVV10", "starting_structure": "a calculated one from the Alexandria database"}, "ground_state": {"method": "r²SCAN+rVV10", "program": "our DFT code", "energy_above_hull_meV_per_atom": 18, "magnetic_order": "none"}, "notes_on_the_results": {"notes": ["Part of Y 4d lies far down, among the s bands, which pull its lower mark down to −10.7 eV, and can pull its centre too, which comes out at −3.72 eV, so neither is given as a value.", "Within 1.5 eV of the Fermi level the density of states, per eV and atom and averaged over about 0.1 eV, is highest (0.95) at +1.35 eV. Within 1.5 eV of the Fermi level it is lowest (0.11) at the lower end of that range."]}, "run_times": {"this_property": ["Our DFT code, r²SCAN+rVV10 single point with density of states, 2 runs (10 atoms, 9×9×9 k-mesh, 17×17×17 k-mesh for the density of states): 95 s to 2.2 min each on 16 vCPUs (AMD EPYC).", "Of these, the runs added for the analysis of the shells (methods run: r²SCAN+rVV10) used 25 vCPU-minutes.", "Of these, the runs added for the analysis of the Fermi level (methods run: r²SCAN+rVV10) used 35 vCPU-minutes.", "A calculation may also rest on runs that weren't added for it."]}}